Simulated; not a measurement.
{"material": "amorphous As₂₇Sb₂₃Si₁₈Te₃₂", "family": "selector and phase-change alloys", "design": {"base": "Te", "second": "As", "second_percent": 27, "third": "Si", "third_percent": 18, "fourth": "Sb", "fourth_percent": 23}, "nominal_atomic_percent": {"As": 27.0, "Sb": 23.0, "Si": 18.0, "Te": 32.0}, "method": "One cell of this glass, which learned potentials quenched from the melt and DFT then relaxed. One cell's values scatter about the glass's. The melts were cooled under a load, which was chosen to bring six trial glasses near their measured densities. So fast a quench leaves more disorder than a real glass has, and the composition may really crystallise or unmix. VASP then calculated the cells in r²SCAN+rVV10 at one k-point, without spin. A cell counts as relaxed if no force is over 0.15 eV/Å. A learned potential proposes how the ions follow a strain or a field, and directions in which it slides are pinned. That can leave one cell's modulus a fifth too high. The moduli are Voigt's averages, an upper bound. Neighbours are counted within 0.4 Å of the sum of their covalent radii but not across four-membered rings, and their means are over the atoms. The mean bond length averages each kind of bond's median. The formation energy is from the elements' crystals and molecules, whose runs had their own cutoff and k-meshes, with no correction. The electrons' responses are plain r²SCAN's. The spectrum is of independent electrons on a finer mesh, with the empty bands raised by HSE06's shift. Tauc's line is fitted where α is 100,000 to 400,000 per cm. The index is at 1550 nm, from that spectrum alone. The index leaves out the defects' absorption, below the Tauc gap or under 0.25 eV in r²SCAN. A nearly gapless cell's index can be a fifth from the others'.", "check_against_measurements": {"summary": "Against measurements on chalcogenide films and glasses, this method's mean error, and its root-mean-square error in a change, were: density 3% low and 4% (32 cases, and 1 with no value); Young's modulus 14% low and 20% (32 cases); index 7% high and 11% (18 cases); dielectric constant κ 4% high and 24% (8 cases, and 2 with no value); Tauc gap 22% low and 29% (27 cases). Over amorphous materials of all sorts, they were 1% high and 2% for 50 bond lengths, and 1% high and 13% for 53 coordination numbers. Between like materials the Tauc gap did no better than predicting no change. There were too few cases to judge dielectric constant κ. No formation energy or thermal conductivity was compared.", "properties": {"density": {"bar": "met", "least_change_taken_as_resolved": "10%"}, "Young's modulus": {"bar": "missed, with an error in a change of 20%, against a bar of 13% and 44% for predicting no change", "least_change_taken_as_resolved": "22%"}, "refractive index": {"bar": "missed, with an error in a change of 11%, against a bar of 3.5% and 22% for predicting no change", "least_change_taken_as_resolved": "13%"}, "mean bond length": {"bar": "missed, with an error in a change of 2.7% among films, against a bar of 2% and 22% for predicting no change", "least_change_taken_as_resolved": "4%"}, "mean coordination number": {"bar": "missed, with an error in a change of 13% (15% among films), against a bar of 10% and 69% for predicting no change", "least_change_taken_as_resolved": "17%"}}, "failed": {"Tauc gap, between like materials": "an error in a change of 29%, against a bar of 9% and 24% for predicting no change"}}, "atoms_in_the_cell": {"As": 27, "Sb": 23, "Si": 18, "Te": 32}, "density_g_per_cm3": 5.044, "youngs_modulus_gpa": 24.226, "mean_coordination": 2.94, "mean_bond_length_angstrom": 2.629, "formation_energy_ev_per_atom": 0.055, "bulk_modulus_gpa": 18.075, "shear_modulus_gpa": 9.489, "failures": [], "structure_from_the_learned_potential": {"cubic_cell_side_angstrom": 14.428, "positions_angstrom": {"As": [[12.956, 0.397, 7.104], [8.841, 10.677, 2.656], [0.901, 7.757, 13.461], [13.312, 0.916, 11.016], [9.958, 12.608, 3.674], [10.227, 2.301, 5.949], [4.004, 13.299, 12.83], [6.303, 1.534, 11.347], [12.686, 11.58, 2.123], [1.236, 10.131, 5.453], [4.471, 8.175, 5.657], [4.787, 12.491, 10.607], [8.622, 4.567, 0.124], [4.926, 14.3, 7.177], [12.433, 0.862, 1.308], [11.753, 4.064, 6.746], [14.246, 10.818, 0.359], [11.69, 13.122, 0.458], [9.026, 13.723, 7.094], [0.775, 7.485, 9.964], [12.788, 0.578, 3.73], [4.676, 2.37, 7.933], [4.844, 7.302, 1.819], [14.335, 9.089, 11.628], [9.939, 1.394, 1.859], [3.983, 1.845, 10.278], [8.271, 9.302, 4.658]], "Sb": [[0.194, 2.495, 4.026], [5.923, 6.021, 13.345], [4.257, 7.651, 11.745], [8.618, 12.774, 11.931], [6.33, 7.008, 9.44], [11.09, 9.441, 1.841], [0.531, 13.424, 5.925], [13.025, 6.392, 13.952], [5.496, 11.392, 13.986], [7.314, 2.662, 8.403], [6.432, 5.643, 3.217], [1.721, 5.737, 3.592], [7.04, 3.17, 1.801], [7.793, 3.383, 5.663], [0.092, 3.969, 0.01], [9.792, 7.4, 12.502], [7.331, 13.483, 0.526], [7.513, 8.378, 13.987], [5.05, 13.712, 2.381], [3.177, 9.249, 13.958], [13.477, 8.608, 5.632], [10.932, 0.961, 9.714], [10.859, 7.981, 7.825]], "Si": [[1.711, 9.335, 3.266], [13.85, 12.995, 13.918], [3.386, 7.737, 3.61], [7.072, 0.071, 8.191], [8.077, 13.038, 5.073], [2.365, 8.45, 6.699], [3.841, 14.146, 9.249], [14.412, 0.84, 8.915], [10.565, 3.472, 0.946], [11.082, 2.236, 3.755], [4.974, 5.961, 6.396], [6.76, 13.832, 10.42], [9.797, 9.979, 6.42], [5.693, 0.496, 13.411], [13.648, 2.593, 6.505], [1.941, 6.446, 11.784], [8.817, 11.518, 7.92], [6.832, 11.066, 5.343]], "Te": [[4.285, 4.188, 4.747], [1.916, 11.443, 1.833], [7.53, 6.139, 6.759], [6.782, 0.582, 4.23], [4.876, 11.176, 3.765], [11.946, 3.415, 13.25], [1.93, 10.896, 12.06], [9.561, 1.214, 12.174], [3.014, 5.634, 0.935], [10.425, 11.886, 9.896], [9.039, 8.544, 9.97], [10.931, 9.885, 13.475], [6.375, 10.737, 7.845], [12.816, 6.469, 11.125], [1.477, 13.177, 8.727], [8.893, 6.658, 1.671], [2.739, 9.346, 8.968], [4.691, 2.384, 0.369], [7.403, 5.063, 11.133], [12.983, 9.744, 8.33], [6.813, 10.233, 11.74], [2.318, 0.851, 4.94], [13.416, 12.762, 11.427], [0.96, 0.349, 0.213], [11.116, 3.813, 9.271], [3.996, 5.426, 8.621], [0.935, 3.081, 8.317], [14.21, 7.811, 2.612], [11.593, 11.47, 5.469], [1.66, 3.948, 12.103], [11.854, 4.542, 2.897], [0.783, 6.44, 6.56]]}}, "structure_relaxed_by_dft": {"cubic_cell_side_angstrom": 14.579, "positions_angstrom": {"As": [[13.059, 0.402, 7.217], [8.972, 10.825, 2.701], [0.958, 7.815, 13.591], [13.452, 0.907, 11.176], [10.096, 12.743, 3.747], [10.276, 2.294, 6.023], [4.023, 13.536, 12.898], [6.411, 1.574, 11.454], [12.825, 11.673, 2.126], [1.253, 10.212, 5.548], [4.544, 8.233, 5.706], [4.848, 12.68, 10.714], [8.721, 4.597, 0.162], [4.956, 14.476, 7.224], [12.483, 0.82, 1.322], [11.814, 4.074, 6.802], [14.377, 10.846, 0.329], [11.808, 13.206, 0.467], [9.096, 13.873, 7.164], [0.858, 7.661, 10.032], [12.881, 0.536, 3.767], [4.729, 2.399, 7.977], [4.834, 7.379, 1.815], [14.513, 9.183, 11.746], [10.021, 1.367, 1.866], [4.079, 1.899, 10.353], [8.42, 9.435, 4.709]], "Sb": [[0.124, 2.482, 4.063], [6.04, 6.104, 13.517], [4.301, 7.661, 11.897], [8.674, 12.887, 12.024], [6.147, 7.139, 9.598], [11.206, 9.565, 1.806], [0.518, 13.626, 6.054], [13.245, 6.38, 14.097], [5.487, 11.594, 14.097], [7.383, 2.663, 8.486], [6.509, 5.742, 3.197], [1.783, 5.75, 3.649], [7.078, 3.233, 1.844], [7.846, 3.429, 5.758], [0.156, 3.924, 14.525], [9.912, 7.521, 12.602], [7.379, 13.623, 0.452], [7.645, 8.505, 14.125], [5.124, 13.825, 2.366], [3.203, 9.376, 14.08], [13.672, 8.654, 5.781], [11.039, 1.017, 9.87], [11.04, 8.212, 7.993]], "Si": [[1.708, 9.381, 3.339], [13.991, 13.077, 14.067], [3.417, 7.791, 3.671], [7.124, 0.058, 8.248], [8.181, 13.175, 5.119], [2.455, 8.536, 6.782], [3.93, 14.331, 9.335], [14.525, 0.859, 9.047], [10.648, 3.48, 1.005], [11.135, 2.193, 3.807], [5.04, 5.998, 6.431], [6.836, 14.007, 10.51], [9.926, 10.147, 6.511], [5.763, 0.544, 13.521], [13.736, 2.606, 6.579], [1.948, 6.511, 11.856], [8.893, 11.668, 7.988], [6.937, 11.179, 5.372]], "Te": [[4.358, 4.24, 4.745], [1.96, 11.408, 1.77], [7.605, 6.136, 6.88], [6.857, 0.525, 4.22], [5.002, 11.284, 3.752], [12.055, 3.504, 13.455], [1.908, 11.05, 12.26], [9.734, 1.139, 12.367], [3.004, 5.69, 0.952], [10.467, 12.02, 9.982], [9.13, 8.625, 10.061], [11.015, 10.035, 13.597], [6.465, 10.846, 7.889], [13.037, 6.577, 11.281], [1.523, 13.386, 8.85], [9.004, 6.722, 1.644], [2.882, 9.388, 9.073], [4.763, 2.438, 0.358], [7.459, 5.234, 11.242], [13.216, 9.987, 8.375], [6.819, 10.36, 11.897], [2.282, 0.948, 5.045], [13.521, 12.89, 11.546], [0.942, 0.258, 0.25], [11.243, 3.874, 9.346], [4.047, 5.41, 8.68], [0.836, 3.134, 8.43], [14.393, 7.842, 2.7], [11.74, 11.614, 5.532], [1.68, 3.978, 12.191], [11.891, 4.525, 2.98], [0.881, 6.505, 6.634]]}}, "run_times": ["melt and quench on a learned NEP in LAMMPS, and an anneal on PET-MAD-S 1.6, 6 runs (100 atoms): 1,085 to 1,538 s each on 4 vCPUs (AMD EPYC).", "r²SCAN+rVV10 relaxation in VASP, 6 runs (100 atoms): 432 to 1,035 s each on 16 vCPUs (AMD EPYC, Intel Xeon).", "r²SCAN response to a field in VASP, 4 runs (100 atoms): 2,628 to 4,319 s each on 16 vCPUs (AMD EPYC).", "r²SCAN+rVV10 force constants in VASP, 4 runs (100 atoms): 424 to 1,214 s each on 16 vCPUs (AMD EPYC).", "r²SCAN+rVV10 elastic constants in VASP, 6 runs (100 atoms): 762 to 1,312 s each on 16 vCPUs (AMD EPYC).", "HSE06 levels in VASP, 4 runs (100 atoms): 180 to 271 s each on 16 vCPUs (AMD EPYC).", "r²SCAN optical spectrum in VASP, 4 runs (100 atoms): 366 to 849 s each on 16 vCPUs (AMD EPYC, Intel Xeon)."]}